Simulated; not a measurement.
{"material": "In(101) on RuB₂(210) (ruthenium diboride structure)", "family": "metal films on borides", "design": {"metal": "In(101)", "substrate": "RuB2(210)"}, "interface": "In(101) on RuB₂(210) (ruthenium diboride structure)", "metal_structure": "body-centred tetragonal", "model": "A clean film on a clean face, at 0 K. It is strained to a common cell with at least six of its atoms to a layer, and never to a smaller one or a multiple of that, even where the two lattices match, so it usually meets the face at many different sites. The work of adhesion is the work to part them, or twice the metal's surface energy if that is less. The contact angle follows from it by the Young–Dupré equation.", "method": "r²SCAN+rVV10 with PAW at 450 eV, in the DFT code. The learned potential PET-MAD searched for the face's reconstruction and the film's placing, and DFT relaxed the lowest that it found, with the ceramic's lower half held and the film's outer layers rigid. There is no dipole correction. Each material's crystal and surface energy, and an insulator's band edges, were calculated once beforehand, and aren't among this design's timed runs.", "check_against_measurements": {"summary": "The work of adhesion was compared with published wetting, mostly read at second hand (Samsonov 1973, Passerone 2006 and 2007, and others). Nearly all is of liquid drops, whose works were divided by 0.78, the median ratio of the liquids' measured tensions to the calculated surface energies. On 18 pairs, changes were 1.21 J/m² off, against 1.36 for predicting none. All 18 were calculated to wet fully, though 13 were measured at over 90°, perhaps on oxidised faces. Each value is then twice the metal's surface energy, whatever the substrate. With one disputed pair, Cu on TiB₂, the method is no better than predicting no change. The height is unchecked. Those pairs are all on TiB₂, ZrB₂ and HfB₂, so the other borides are unchecked, as are films of Sb, Bi and compounds.", "properties": {"work of adhesion": {"bar": "missed, with an error in a change of 1.21 J/m² where at most 0.45 was allowed, and 55% of signs right where 80% were needed", "least_change_taken_as_resolved": "1.3 J/m²"}}}, "caution": "Some of these results are doubtful; see the notes after them.", "work_of_adhesion_J_per_m2": 1.03, "work_to_part_J_per_m2": 1.88, "work_to_part_before_sides_relax_J_per_m2": 2.3, "work_to_part_by_PET_MAD_J_per_m2": 1.53, "contact_angle_degrees": 0, "metal_surface_energy_J_per_m2": 0.52, "ceramic_surface_energy_mean_of_both_faces_J_per_m2": 2.87, "first_layer_above_highest_ceramic_atom_angstrom": 1.43, "first_layer_to_nearest_ceramic_atom": {"In–B": {"least_angstrom": 2.38, "mean_angstrom": 2.57}, "In–Ru": {"least_angstrom": 2.72, "mean_angstrom": 2.91}}, "in_the_top_angstrom_of_a_cell_of_the_bare_face": "4 B and 2 Ru", "area_angstrom2": 117.4, "film_principal_strains": [0.0284, 0.0016], "angle_as_laid_between_film_shortest_in_plane_bond_and_face_shortest_repeat_degrees": 90.0, "k_mesh": [3, 2, 1], "crystals": ["RuB₂ is indexed in Pmmn, with a = 2.862 Å, b = 4.634 Å, c = 4.035 Å, as DFT relaxed it. It started from the Crystallography Open Database's entry 1510818, which PET-MAD relaxed first."], "structure_relaxed_by_PET_MAD": {"cell_angstrom": [[-9.7, 0.0, 0.0], [0.0, -12.104, 0.0], [0.0, 0.0, 28.634]], "elements": ["B", "B", "B", "Ru", "Ru", "Ru", "B", "B", "B", "B", "B", "B", "Ru", "Ru", "Ru", "B", "B", "B", "B", "B", "B", "Ru", "Ru", "Ru", "B", "B", "B", "B", "B", "B", "Ru", "Ru", "Ru", "B", "B", "B", "B", "B", "B", "Ru", "Ru", "Ru", "B", "B", "B", "B", "B", "B", "Ru", "Ru", "Ru", "B", "B", "B", "B", "B", "B", "Ru", "Ru", "Ru", "B", "B", "B", "B", "B", "B", "Ru", "Ru", "Ru", "B", "B", "B", "B", "B", "B", "Ru", "Ru", "Ru", "B", "B", "B", "B", "B", "B", "Ru", "Ru", "Ru", "B", "B", "B", "B", "B", "B", "Ru", "Ru", "Ru", "B", "B", "B", "B", "B", "B", "Ru", "Ru", "Ru", "B", "B", "B", "In", "In", "In", "In", "In", "In", "In", "In", "In", "In", "In", "In", "In", "In", "In", "In", "In", "In", "In", "In", "In", "In", "In", "In", "In", "In", "In", "In", "In", "In", "In", "In", "In", "In", "In", "In", "In", "In", "In", "In", "In", "In", "In", "In", "In", "In", "In", "In"], "positions_angstrom": [[-7.988, -6.57, 5.5], [-7.988, -2.535, 5.5], [-7.988, -10.605, 5.5], [-8.776, -4.585, 5.869], [-8.776, -0.55, 5.869], [-8.776, -8.62, 5.869], [-9.63, -6.558, 5.984], [-9.63, -2.523, 5.984], [-9.63, -10.592, 5.984], [-5.334, -5.461, 6.213], [-5.334, -1.426, 6.213], [-5.334, -9.496, 6.213], [-6.236, -7.429, 6.396], [-6.236, -3.394, 6.396], [-6.236, -11.463, 6.396], [-7.038, -5.455, 6.495], [-7.038, -1.42, 6.495], [-7.038, -9.49, 6.495], [-2.745, -6.593, 6.889], [-2.745, -2.558, 6.889], [-2.745, -10.628, 6.889], [-3.625, -4.629, 7.104], [-3.625, -0.594, 7.104], [-3.625, -8.664, 7.104], [-4.446, -6.606, 7.191], [-4.446, -2.571, 7.191], [-4.446, -10.64, 7.191], [-0.1, -5.469, 7.428], [-0.1, -1.434, 7.428], [-0.1, -9.504, 7.428], [-1.004, -7.451, 7.597], [-1.004, -3.416, 7.597], [-1.004, -11.486, 7.597], [-1.827, -5.467, 7.948], [-1.827, -1.432, 7.948], [-1.827, -9.502, 7.948], [-7.137, -6.598, 8.132], [-7.137, -2.563, 8.132], [-7.137, -10.633, 8.132], [-7.993, -4.637, 8.489], [-7.993, -0.603, 8.489], [-7.993, -8.672, 8.489], [-8.879, -6.591, 8.654], [-8.879, -2.556, 8.654], [-8.879, -10.626, 8.654], [-4.507, -5.498, 8.816], [-4.507, -1.463, 8.816], [-4.507, -9.532, 8.816], [-5.375, -7.454, 9.084], [-5.375, -3.419, 9.084], [-5.375, -11.488, 9.084], [-6.242, -5.498, 9.351], [-6.242, -1.463, 9.351], [-6.242, -9.532, 9.351], [-1.871, -6.607, 9.499], [-1.871, -2.572, 9.499], [-1.871, -10.642, 9.499], [-2.722, -4.652, 9.811], [-2.72, -0.617, 9.818], [-2.724, -8.686, 9.781], [-3.61, -6.609, 10.046], [-3.608, -2.571, 10.042], [-3.606, -10.642, 10.033], [-8.934, -5.52, 10.196], [-8.945, -1.478, 10.185], [-8.93, -9.551, 10.19], [-0.117, -7.473, 10.389], [-0.123, -3.434, 10.382], [-0.117, -11.507, 10.379], [-0.966, -5.512, 10.738], [-0.975, -1.478, 10.744], [-0.964, -9.552, 10.71], [-6.296, -6.643, 10.904], [-6.299, -2.601, 10.88], [-6.294, -10.669, 10.889], [-7.144, -4.675, 11.216], [-7.146, -0.639, 11.211], [-7.144, -8.711, 11.213], [-8.034, -6.659, 11.441], [-8.038, -2.612, 11.394], [-8.043, -10.679, 11.426], [-3.637, -5.509, 11.625], [-3.632, -1.489, 11.639], [-3.644, -9.545, 11.601], [-4.52, -7.474, 11.851], [-4.534, -3.443, 11.804], [-4.519, -11.532, 11.812], [-5.353, -5.506, 11.926], [-5.353, -1.477, 11.912], [-5.343, -9.556, 11.938], [-0.996, -6.653, 12.287], [-1.039, -2.603, 12.308], [-1.013, -10.672, 12.277], [-1.861, -4.694, 12.534], [-1.884, -0.638, 12.564], [-1.878, -8.703, 12.464], [-2.73, -6.668, 12.62], [-2.75, -2.62, 12.689], [-2.731, -10.678, 12.592], [-8.208, -5.538, 12.854], [-8.254, -1.506, 12.806], [-8.249, -9.573, 12.841], [-8.955, -7.51, 13.142], [-8.979, -3.513, 13.076], [-9.002, -11.596, 13.124], [-0.137, -5.553, 13.449], [-0.142, -1.555, 13.478], [-0.171, -9.573, 13.438], [-4.614, -6.352, 14.621], [-7.788, -6.436, 15.444], [-6.188, -8.767, 14.102], [-3.746, -11.473, 14.684], [-11.421, -5.681, 15.298], [-8.664, -10.134, 15.517], [-6.466, -12.195, 14.018], [-6.411, -15.886, 13.992], [-1.916, -8.906, 15.204], [-10.773, -12.576, 15.416], [-9.212, -15.169, 15.718], [-3.604, -15.311, 14.831], [-2.432, -7.487, 17.814], [-5.514, -7.46, 17.632], [-4.019, -10.435, 17.503], [-2.75, -13.599, 17.844], [-8.993, -7.582, 17.938], [-6.965, -10.342, 17.86], [-5.556, -13.61, 16.537], [-4.262, -16.531, 17.778], [-10.654, -10.686, 17.894], [-8.243, -13.251, 17.846], [-7.337, -16.57, 17.783], [-10.77, -16.466, 17.937], [-2.661, -5.709, 20.435], [-5.895, -5.709, 20.435], [-4.278, -8.735, 20.435], [-2.661, -11.762, 20.435], [-9.128, -5.709, 20.435], [-7.511, -8.735, 20.435], [-5.895, -11.762, 20.435], [-4.278, -14.788, 20.435], [-10.745, -8.735, 20.435], [-9.128, -11.762, 20.435], [-7.511, -14.788, 20.435], [-10.745, -14.788, 20.435], [-4.278, -6.914, 23.134], [-7.511, -6.914, 23.134], [-5.895, -9.94, 23.134], [-4.278, -12.966, 23.134], [-10.745, -6.914, 23.134], [-9.128, -9.94, 23.134], [-7.511, -12.966, 23.134], [-5.895, -15.992, 23.134], [-2.661, -9.94, 23.134], [-10.745, -12.966, 23.134], [-9.128, -15.992, 23.134], [-2.661, -15.992, 23.134]]}, "structure_relaxed_by_DFT": {"cell_angstrom": [[-9.7, 0.0, 0.0], [0.0, -12.104, 0.0], [0.0, 0.0, 28.634]], "elements": ["B", "B", "B", "Ru", "Ru", "Ru", "B", "B", "B", "B", "B", "B", "Ru", "Ru", "Ru", "B", "B", "B", "B", "B", "B", "Ru", "Ru", "Ru", "B", "B", "B", "B", "B", "B", "Ru", "Ru", "Ru", "B", "B", "B", "B", "B", "B", "Ru", "Ru", "Ru", "B", "B", "B", "B", "B", "B", "Ru", "Ru", "Ru", "B", "B", "B", "B", "B", "B", "Ru", "Ru", "Ru", "B", "B", "B", "B", "B", "B", "Ru", "Ru", "Ru", "B", "B", "B", "B", "B", "B", "Ru", "Ru", "Ru", "B", "B", "B", "B", "B", "B", "Ru", "Ru", "Ru", "B", "B", "B", "B", "B", "B", "Ru", "Ru", "Ru", "B", "B", "B", "B", "B", "B", "Ru", "Ru", "Ru", "B", "B", "B", "In", "In", "In", "In", "In", "In", "In", "In", "In", "In", "In", "In", "In", "In", "In", "In", "In", "In", "In", "In", "In", "In", "In", "In", "In", "In", "In", "In", "In", "In", "In", "In", "In", "In", "In", "In", "In", "In", "In", "In", "In", "In", "In", "In", "In", "In", "In", "In"], "positions_angstrom": [[-7.988, -6.57, 5.5], [-7.988, -2.535, 5.5], [-7.988, -10.605, 5.5], [-8.776, -4.585, 5.869], [-8.776, -0.55, 5.869], [-8.776, -8.62, 5.869], [-9.63, -6.558, 5.984], [-9.63, -2.523, 5.984], [-9.63, -10.592, 5.984], [-5.334, -5.461, 6.213], [-5.334, -1.426, 6.213], [-5.334, -9.496, 6.213], [-6.236, -7.429, 6.396], [-6.236, -3.394, 6.396], [-6.236, -11.463, 6.396], [-7.038, -5.455, 6.495], [-7.038, -1.42, 6.495], [-7.038, -9.49, 6.495], [-2.745, -6.593, 6.889], [-2.745, -2.558, 6.889], [-2.745, -10.628, 6.889], [-3.625, -4.629, 7.104], [-3.625, -0.594, 7.104], [-3.625, -8.664, 7.104], [-4.446, -6.606, 7.191], [-4.446, -2.571, 7.191], [-4.446, -10.64, 7.191], [-0.1, -5.469, 7.428], [-0.1, -1.434, 7.428], [-0.1, -9.504, 7.428], [-1.004, -7.451, 7.597], [-1.004, -3.416, 7.597], [-1.004, -11.486, 7.597], [-1.827, -5.467, 7.948], [-1.827, -1.432, 7.948], [-1.827, -9.502, 7.948], [-7.137, -6.598, 8.132], [-7.137, -2.563, 8.132], [-7.137, -10.633, 8.132], [-7.993, -4.637, 8.489], [-7.993, -0.603, 8.489], [-7.993, -8.672, 8.489], [-8.879, -6.591, 8.654], [-8.879, -2.556, 8.654], [-8.879, -10.626, 8.654], [-4.507, -5.498, 8.816], [-4.507, -1.463, 8.816], [-4.507, -9.532, 8.816], [-5.375, -7.454, 9.084], [-5.375, -3.419, 9.084], [-5.375, -11.488, 9.084], [-6.242, -5.498, 9.351], [-6.242, -1.463, 9.351], [-6.242, -9.532, 9.351], [-1.871, -6.607, 9.499], [-1.871, -2.572, 9.499], [-1.871, -10.642, 9.499], [-2.726, -4.638, 9.778], [-2.724, -0.606, 9.789], [-2.728, -8.676, 9.768], [-3.603, -6.597, 10.031], [-3.602, -2.557, 10.028], [-3.602, -10.63, 10.02], [-8.921, -5.52, 10.192], [-8.933, -1.48, 10.184], [-8.916, -9.555, 10.19], [-0.113, -7.476, 10.4], [-0.118, -3.436, 10.389], [-0.114, -11.506, 10.396], [-0.962, -5.51, 10.71], [-0.966, -1.474, 10.727], [-0.955, -9.549, 10.697], [-6.277, -6.616, 10.898], [-6.282, -2.589, 10.874], [-6.278, -10.652, 10.889], [-7.135, -4.655, 11.206], [-7.133, -0.627, 11.212], [-7.136, -8.693, 11.208], [-8.011, -6.629, 11.429], [-8.019, -2.594, 11.394], [-8.021, -10.663, 11.422], [-3.628, -5.486, 11.617], [-3.621, -1.462, 11.654], [-3.63, -9.512, 11.618], [-4.502, -7.442, 11.818], [-4.505, -3.416, 11.78], [-4.493, -11.487, 11.793], [-5.351, -5.476, 12.001], [-5.337, -1.45, 11.935], [-5.342, -9.51, 11.969], [-1.015, -6.632, 12.286], [-1.026, -2.592, 12.304], [-1.013, -10.642, 12.297], [-1.815, -4.66, 12.462], [-1.821, -0.617, 12.492], [-1.831, -8.676, 12.429], [-2.738, -6.62, 12.694], [-2.74, -2.58, 12.722], [-2.728, -10.642, 12.653], [-8.147, -5.516, 12.909], [-8.194, -1.499, 12.875], [-8.177, -9.549, 12.896], [-8.938, -7.465, 13.107], [-8.945, -3.49, 13.059], [-8.962, -11.56, 13.096], [-0.113, -5.53, 13.433], [-0.115, -1.538, 13.489], [-0.12, -9.542, 13.468], [-4.7, -6.305, 14.562], [-7.752, -6.45, 15.415], [-6.153, -8.869, 14.279], [-3.839, -11.073, 14.766], [-11.53, -5.619, 15.217], [-8.929, -10.388, 15.632], [-6.424, -12.139, 14.015], [-6.365, -15.825, 14.025], [-1.854, -8.708, 15.164], [-11.043, -12.696, 15.374], [-9.303, -15.116, 15.713], [-3.551, -15.201, 14.899], [-2.546, -7.599, 17.797], [-5.595, -7.459, 17.641], [-4.123, -10.539, 17.719], [-2.777, -13.742, 17.848], [-9.124, -7.595, 17.833], [-7.02, -10.222, 17.761], [-5.518, -13.479, 16.531], [-4.257, -16.669, 17.734], [-10.82, -10.796, 17.882], [-8.219, -13.24, 17.794], [-7.325, -16.51, 17.695], [-10.761, -16.617, 17.884], [-2.662, -5.75, 20.334], [-5.895, -5.75, 20.334], [-4.278, -8.777, 20.334], [-2.662, -11.803, 20.334], [-9.128, -5.75, 20.334], [-7.512, -8.777, 20.334], [-5.895, -11.803, 20.334], [-4.278, -14.829, 20.334], [-10.745, -8.777, 20.334], [-9.128, -11.803, 20.334], [-7.512, -14.829, 20.334], [-10.745, -14.829, 20.334], [-4.278, -6.955, 23.033], [-7.512, -6.955, 23.033], [-5.895, -9.981, 23.033], [-4.278, -13.007, 23.033], [-10.745, -6.955, 23.033], [-9.128, -9.981, 23.033], [-7.512, -13.007, 23.033], [-5.895, -16.034, 23.033], [-2.662, -9.981, 23.033], [-10.745, -13.007, 23.033], [-9.128, -16.034, 23.033], [-2.662, -16.034, 23.033]]}, "work_of_adhesion_is_capped": "The calculated work to part is larger than the metal's own work of cohesion, so the work of adhesion is the latter. The work to part is the interface's, and a margin of under about 0.1 J/m² doesn't settle which would break first.", "notes_on_the_results": {"warnings": ["The first layer's atoms have moved sideways against one another by 0.8 Å in rms, so that layer has turned or rearranged under the rest of the film, and the results are for that structure. In PET-MAD this placing takes 1.53 J/m² to part, against a median of 1.50 for all 16."]}, "run_times": ["search of a film's placings with PET-MAD (156 atoms): 126 s on 16 vCPUs (Intel Xeon).", "r²SCAN+rVV10 relaxation of a slab, 5 runs (48 to 156 atoms): 38 to 703 s each on 16 vCPUs (AMD EPYC, Intel Xeon)."]}